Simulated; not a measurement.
{"formula": "Cu3VTe4", "space_group": "P-43m", "property": "surface energy and band edges", "of": {"face": "(1 0 0)", "termination": "half a plane of Cu, with 2 Te at 1.44 Å beneath it as cut"}, "method": {"name": "r²SCAN+rVV10 on a slab, with HSE06 for the band edges that are marked so", "program": "dft", "known_error": "In our tests on ten faces, ionisation energies were on average 0.4 eV off in HSE06 and 0.8 in r²SCAN, and up to 1.1 and 1.7 too low (MgO), and seven faces' affinities 0.3 and 0.4 eV off on average, and up to 0.9 and 1.2; the surface energy is untested."}, "notes": ["The band edges are the crystal's own, and leave out the face's states in the gap.", "The cut leaves half of one plane on each side, and a face that ends in a whole plane can have very different values.", "The cut breaks 5.9 Cu–Te (2.54 Å) and 2.9 Cu–V (2.92 Å) bonds per nm², for the two new faces together.", "The Cu–V pairs were taken for bonds by their distances alone. Here those atoms are at most weakly bonded to each other, so those pairs are better read as contacts.", "The slab is bare and stoichiometric. A learned potential (PET-OMat) chose its cut and starting positions, from which r²SCAN+rVV10 relaxed it, with its middle held. A reconstruction may have been missed.", "The values leave out spin–orbit coupling.", "The remaining notes are on the crystal's structure and ground state.", "r²SCAN+rVV10 puts Cu's and Ag's filled d levels too high, so such a compound's gap is typically 0.6 to 1.1 eV too narrow, and can close."], "caution": "Some of these results are doubtful; see the notes after them.", "values": {"surface_energy_J_per_m2": 0.58, "ionisation_energy_eV": 4.4, "electron_affinity_eV": 3.67, "ionisation_energy_hse06_eV": 4.61, "electron_affinity_hse06_eV": 3.51, "gap_at_face_eV": 0.57, "empty_surface_states_below_conduction_bottom_eV": 0.15, "tensile_surface_stress_averaged_over_directions_N_per_m": 0.1, "outer_atoms_move_out_from_slab_middle_A": {"Cu": -0.36}}, "structure": {"cell": {"a": 5.846}, "sites": [["Cu", "3c", 0, 0.5, 0.5], ["V", "1b", 0.5, 0.5, 0.5], ["Te", "4e", 0.2467, 0.2467, 0.2467]], "relaxed_in": "r²SCAN+rVV10", "starting_structure": "a calculated one from the Materials Project", "slab": {"atoms": 64, "thickness_A": 23.4, "surface_cell": {"a": 8.27, "b": 8.27, "gamma": 90.0}}}, "ground_state": {"method": "r²SCAN+rVV10", "program": "dft", "energy_above_hull_meV_per_atom": 0, "magnetic_order": "none"}, "notes_on_the_results": {"notes": ["Another cut of this face, which the learned potential puts about as low or lower, wasn't calculated to the end or failed a check."]}, "run_times": {"this_property": ["The learned potential PET-OMat, first guess at the structure, which DFT may not use (8 atoms): 7 s on 4 vCPUs (AMD EPYC).", "The learned potential PET-OMat, screening and relaxations of candidate slabs, 3 runs (at most 128 atoms): from 56 s (1 face) to 3.8 min (8 faces) on 16 vCPUs (AMD EPYC), summing to 6.2 min.", "r²SCAN+rVV10 single point, 9 runs (cell with vacuum): from 34 s (48 atoms, 16 k-points) to 95 s (48 atoms, 49 k-points) on 16 vCPUs (AMD EPYC), summing to 9.2 min.", "r²SCAN+rVV10 single point, 9 runs: from 14 s (8 atoms, 150 k-points) to 2.0 min (8 atoms, 980 k-points) on 4 vCPUs, summing to 7.2 min.", "r²SCAN+rVV10 single point (48 atoms, 16 k-points, cell with vacuum): 4 s on one H100 GPU.", "r²SCAN+rVV10 relaxation in a fixed cell (48 atoms, 9 k-points, cell with vacuum, 4 steps): 4 s on one H100 GPU.", "r²SCAN+rVV10 relaxation in a fixed cell, 6 runs (cell with vacuum): from 21 s (32 atoms, 9 k-points, 5 steps) to 1.8 min (40 atoms, 12 k-points, 4 steps) on 16 vCPUs, summing to 5.5 min.", "r²SCAN+rVV10 single point with band energies, 3 runs (cell with vacuum): from 89 s (64 atoms, 16 k-points, bands at 10 k-points) to 2.2 min (40 atoms, 20 k-points, bands at 29 k-points) on 16 vCPUs (AMD EPYC), summing to 5.6 min.", "r²SCAN+rVV10 single point with band energies (8 atoms, 5×5×5 k-mesh, bands at 1 k-point): 10 s on 4 vCPUs (AMD EPYC).", "HSE06 single point with band energies (8 atoms, 5×5×5 k-mesh, bands at 4 k-points): 28 s on 16 vCPUs (AMD EPYC).", "HSE06 single point, 4 runs: from 19 s (8 atoms, 5×5×5 k-mesh) to 75 min (48 atoms, 4 k-points, cell with vacuum) on 16 vCPUs (AMD EPYC), summing to 2.1 h.", "Together these used 41 vCPU-hours and 8 s of an H100.", "These runs were for 4 cuts of its faces together."]}}